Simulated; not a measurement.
{"material": "monolayer WSSe (Se side down) on Nb(110)", "family": "contacts to monolayer semiconductors", "design": {"channel": "Se-down-WSSe", "contact": "Nb", "face": null}, "system": "monolayer WSSe (Se side down) on Nb(110)", "channel": "WSSe (Se side down)", "contact": "Nb", "contact_structure": "bcc", "contact_face": "(110)", "method": "One unstrained sheet on a slab of the contact, relaxed in r²SCAN+rVV10 by our DFT code, with 0.1 eV of Gaussian smearing, from a structure that the learned potential PET-MAD had chosen and relaxed. The free sheet's HSE06 band edges, with spin–orbit shifts from r²SCAN in VASP, are placed by the electrostatic potential at the sheet's innermost atoms. The values are the cells' weighted mean.", "check_against_measurements": {"summary": "Against published spectra of 18 monolayers on clean conductors (such as those of Bruix et al.), hole barriers were 0.20 eV off (root mean square, and 0.64 at worst), and the change from one channel to another 0.13 eV off, while three monolayer transistors' electron barriers (Xing et al. and Liu et al.) were 0.16 to 0.63 eV under the calculated ones. The change from one contact to another is much less sure: in those spectra it was 0.23 eV off, no better than predicting no change (0.20), and in devices, mostly of thicker flakes that were calculated as one sheet, it was 0.34 eV off against 0.42, a gain that rests on one laboratory's series, with only 5 of 14 large calculated changes measured at half their size or more. One more measured contact gave no result, as its relaxation didn't settle. A later comparison, with one spectrum each of MoSSe, WSSe, PtTe₂, phosphorene, arsenene and PbI₂ (such as that of Sakano et al.), was worse: their hole barriers were 0.38 eV off (0.73 for phosphorene), and a change of channel 0.41 eV, against 0.73 for predicting none. Beyond those, only the dichalcogenides of Mo and W, PtSe₂, InSe and GaSe were compared. The other properties, the metallic compounds and most of the other contacts weren't.", "properties": {"electron barrier": {"bar": "missed, with an error of 0.23 eV in a change of contact in spectra, against 0.20 for predicting no change, though it met the bar in devices and, over all the spectra, for a change of channel", "least_change_taken_as_resolved": "0.45 eV"}, "hole barrier": {"bar": "missed, with an error of 0.23 eV in a change of contact in spectra, against 0.20 for predicting no change, though it met the bar in devices and, over all the spectra, for a change of channel", "least_change_taken_as_resolved": "0.45 eV"}}, "failed": {"a barrier's change between two contacts, against spectra": "an error in a change of 0.23 eV, against a bar of 0.40 and 0.20 for predicting no change, though it beat that against devices"}}, "limits": "This is an ideal, clean and static contact to an undoped sheet, unlike a metal that is evaporated straight onto one. The free sheet's edges are moved rigidly, which leaves out the contact's screening of the gap and the mixing of their states. Barriers read from transistors can be far lower. Only pure Fe, Co and Ni have spin, and no charge density wave is looked for, though a contact's free top layer can relax into one. The sheet can shift one thin slab's work function by up to about 0.3 eV.", "notes": ["its edges are moved with the potential at its middle, so once carriers enter a band that lies on one side, the barriers can be off by about 0.3 eV"], "caution": "Some of these results are doubtful; see the notes after them.", "definitions": "The electron barrier is the sheet's conduction edge less the Fermi level, and the hole barrier the Fermi level less its valence edge. The spacing is between the two facing planes of atoms. The work of separation parts the two without letting either relax.", "free_sheet": {"structure": "Janus 2H", "lattice_A": [3.233, 3.233], "ionisation_energy_eV": 5.216, "electron_affinity_eV": 3.286}, "values": {"electron_barrier_eV": 0.877, "hole_barrier_eV": 1.053, "work_function_of_slab_underside_eV": 4.723, "vacuum_level_change_on_adding_sheet_eV": 0.111, "rigid_work_of_separation_J_per_m2": 1.368, "spacing_between_outer_planes_A": 2.457}, "cells": [{"contact_thickness": "4 planes", "contact_strains": [0.0015, -0.0188], "area_A2": 45.26, "weight": 0.5, "values": {"electron_barrier_eV": 0.878, "hole_barrier_eV": 1.052, "work_function_of_slab_underside_eV": 4.72, "vacuum_level_change_on_adding_sheet_eV": 0.115, "rigid_work_of_separation_J_per_m2": 1.375, "spacing_between_outer_planes_A": 2.457}, "largest_force_eV_per_A": 0.023, "structure_from_learned_potential": {"cell_A": [[0.0, 5.6, 0.0], [-8.082, -2.8, 0.0], [0.0, 0.0, 26.778]], "symbols": ["W", "S", "Se", "W", "S", "Se", "W", "S", "Se", "W", "S", "Se", "W", "S", "Se", "Nb", "Nb", "Nb", "Nb", "Nb", "Nb", "Nb", "Nb", "Nb", "Nb", "Nb", "Nb", "Nb", "Nb", "Nb", "Nb", "Nb", "Nb", "Nb", "Nb", "Nb", "Nb", "Nb", "Nb"], "positions_A": [[-11.814, 1.34, 18.234], [-11.811, 3.209, 19.735], [-11.796, 3.192, 16.384], [-8.589, 1.328, 18.258], [-8.602, 3.206, 19.778], [-8.548, 3.194, 16.562], [-10.203, 4.14, 18.217], [-10.212, 5.992, 19.758], [-10.191, 6.027, 16.469], [-5.342, 1.329, 18.22], [-5.324, 3.183, 19.774], [-5.358, 3.228, 16.548], [-6.95, 4.141, 18.278], [-6.949, 6.022, 19.778], [-6.997, 5.97, 16.518], [-5.395, 0.925, 14.134], [-2.685, 1.871, 14.041], [0.036, 2.816, 14.022], [-5.382, -1.903, 13.962], [-2.683, -0.952, 14.071], [-0.03, 0.022, 13.985], [-6.735, 1.867, 11.682], [-4.041, 2.8, 11.682], [-1.347, 3.733, 11.682], [-6.735, -0.933, 11.682], [-4.041, 0.0, 11.682], [-1.347, 0.933, 11.682], [0.0, 0.0, 9.272], [-5.388, -1.867, 9.272], [-2.694, -0.933, 9.272], [0.0, 2.8, 9.272], [-5.388, 0.933, 9.272], [-2.694, 1.867, 9.272], [-1.347, 0.933, 7.0], [-6.735, -0.933, 7.0], [-4.041, 0.0, 7.0], [-1.347, 3.733, 7.0], [-6.735, 1.867, 7.0], [-4.041, 2.8, 7.0]]}, "structure_after_dft": {"cell_A": [[0.0, 5.6, 0.0], [-8.082, -2.8, 0.0], [0.0, 0.0, 26.778]], "symbols": ["W", "S", "Se", "W", "S", "Se", "W", "S", "Se", "W", "S", "Se", "W", "S", "Se", "Nb", "Nb", "Nb", "Nb", "Nb", "Nb", "Nb", "Nb", "Nb", "Nb", "Nb", "Nb", "Nb", "Nb", "Nb", "Nb", "Nb", "Nb", "Nb", "Nb", "Nb", "Nb", "Nb", "Nb"], "positions_A": [[-11.816, 1.308, 18.23], [-11.808, 3.188, 19.722], [-11.765, 3.172, 16.369], [-8.586, 1.308, 18.259], [-8.593, 3.184, 19.776], [-8.535, 3.177, 16.557], [-10.186, 4.122, 18.219], [-10.211, 5.971, 19.756], [-10.173, 5.992, 16.439], [-5.338, 1.327, 18.206], [-5.317, 3.166, 19.771], [-5.363, 3.213, 16.528], [-6.939, 4.126, 18.286], [-6.94, 6.013, 19.77], [-6.989, 5.961, 16.5], [-5.406, 0.942, 14.13], [-2.696, 1.882, 14.006], [0.036, 2.818, 14.01], [-5.38, -1.884, 13.947], [-2.674, -0.926, 14.06], [-0.039, 0.024, 13.978], [-6.735, 1.867, 11.667], [-4.041, 2.8, 11.667], [-1.347, 3.733, 11.667], [-6.735, -0.933, 11.667], [-4.041, 0.0, 11.667], [-1.347, 0.933, 11.667], [0.0, 0.0, 9.312], [-5.388, -1.867, 9.312], [-2.694, -0.933, 9.312], [0.0, 2.8, 9.312], [-5.388, 0.933, 9.312], [-2.694, 1.867, 9.312], [-1.347, 0.933, 7.027], [-6.735, -0.933, 7.027], [-4.041, 0.0, 7.027], [-1.347, 3.733, 7.027], [-6.735, 1.867, 7.027], [-4.041, 2.8, 7.027]]}}, {"contact_thickness": "5 planes", "contact_strains": [0.0015, -0.0188], "area_A2": 45.26, "weight": 0.5, "values": {"electron_barrier_eV": 0.875, "hole_barrier_eV": 1.055, "work_function_of_slab_underside_eV": 4.726, "vacuum_level_change_on_adding_sheet_eV": 0.106, "rigid_work_of_separation_J_per_m2": 1.362, "spacing_between_outer_planes_A": 2.458}, "largest_force_eV_per_A": 0.018, "structure_from_learned_potential": {"cell_A": [[0.0, 5.6, 0.0], [-8.082, -2.8, 0.0], [0.0, 0.0, 29.16]], "symbols": ["W", "S", "Se", "W", "S", "Se", "W", "S", "Se", "W", "S", "Se", "W", "S", "Se", "Nb", "Nb", "Nb", "Nb", "Nb", "Nb", "Nb", "Nb", "Nb", "Nb", "Nb", "Nb", "Nb", "Nb", "Nb", "Nb", "Nb", "Nb", "Nb", "Nb", "Nb", "Nb", "Nb", "Nb", "Nb", "Nb", "Nb", "Nb", "Nb", "Nb"], "positions_A": [[-7.507, -0.527, 20.599], [-7.517, 1.325, 22.14], [-7.496, 1.36, 18.851], [-4.254, -0.526, 20.659], [-4.254, 1.355, 22.159], [-4.301, 1.304, 18.9], [-5.893, 2.261, 20.639], [-5.906, 4.139, 22.16], [-5.853, 4.127, 18.945], [-1.036, -0.528, 20.615], [-1.033, 1.342, 22.117], [-1.017, 1.326, 18.767], [-2.647, 2.262, 20.601], [-2.629, 4.116, 22.156], [-2.663, 4.161, 18.929], [-5.352, 0.949, 16.398], [-2.7, 1.859, 16.513], [0.009, 2.804, 16.418], [-5.418, -1.846, 16.361], [-2.686, -0.968, 16.339], [0.012, -0.019, 16.448], [-6.735, 1.867, 14.074], [-4.041, 2.8, 14.074], [-1.347, 3.733, 14.074], [-6.735, -0.933, 14.074], [-4.041, 0.0, 14.074], [-1.347, 0.933, 14.074], [0.0, 0.0, 11.669], [-5.388, -1.867, 11.669], [-2.694, -0.933, 11.669], [0.0, 2.8, 11.669], [-5.388, 0.933, 11.669], [-2.694, 1.867, 11.669], [-1.347, 0.933, 9.265], [-6.735, -0.933, 9.265], [-4.041, 0.0, 9.265], [-1.347, 3.733, 9.265], [-6.735, 1.867, 9.265], [-4.041, 2.8, 9.265], [-2.694, 1.867, 7.0], [0.0, 2.8, 7.0], [-5.388, 0.933, 7.0], [-2.694, -0.933, 7.0], [0.0, 0.0, 7.0], [-5.388, -1.867, 7.0]]}, "structure_after_dft": {"cell_A": [[0.0, 5.6, 0.0], [-8.082, -2.8, 0.0], [0.0, 0.0, 29.16]], "symbols": ["W", "S", "Se", "W", "S", "Se", "W", "S", "Se", "W", "S", "Se", "W", "S", "Se", "Nb", "Nb", "Nb", "Nb", "Nb", "Nb", "Nb", "Nb", "Nb", "Nb", "Nb", "Nb", "Nb", "Nb", "Nb", "Nb", "Nb", "Nb", "Nb", "Nb", "Nb", "Nb", "Nb", "Nb", "Nb", "Nb", "Nb", "Nb", "Nb", "Nb"], "positions_A": [[-7.484, -0.54, 20.584], [-7.509, 1.312, 22.118], [-7.478, 1.335, 18.806], [-4.239, -0.535, 20.652], [-4.24, 1.35, 22.137], [-4.29, 1.3, 18.861], [-5.882, 2.25, 20.623], [-5.891, 4.123, 22.143], [-5.834, 4.118, 18.923], [-1.037, -0.548, 20.596], [-1.024, 1.33, 22.088], [-0.984, 1.315, 18.734], [-2.639, 2.264, 20.57], [-2.617, 4.104, 22.138], [-2.663, 4.151, 18.898], [-5.348, 0.943, 16.362], [-2.713, 1.87, 16.496], [-0.005, 2.815, 16.379], [-5.432, -1.84, 16.341], [-2.686, -0.957, 16.318], [0.016, 0.006, 16.425], [-6.735, 1.867, 14.046], [-4.041, 2.8, 14.046], [-1.347, 3.733, 14.046], [-6.735, -0.933, 14.046], [-4.041, 0.0, 14.046], [-1.347, 0.933, 14.046], [0.0, 0.0, 11.689], [-5.388, -1.867, 11.689], [-2.694, -0.933, 11.689], [0.0, 2.8, 11.689], [-5.388, 0.933, 11.689], [-2.694, 1.867, 11.689], [-1.347, 0.933, 9.326], [-6.735, -0.933, 9.326], [-4.041, 0.0, 9.326], [-1.347, 3.733, 9.326], [-6.735, 1.867, 9.326], [-4.041, 2.8, 9.326], [-2.694, 1.867, 7.05], [0.0, 2.8, 7.05], [-5.388, 0.933, 7.05], [-2.694, -0.933, 7.05], [0.0, 0.0, 7.05], [-5.388, -1.867, 7.05]]}}], "notes_on_the_results": {"notes": ["the sheet is polar, so its ionisation energy and affinity are those of the side that faces the contact; on the free sheet's far side the vacuum level differs from that side's by +0.71 eV, in r²SCAN", "the sheet is chemically bound, by over 1 J/m², so mixed states may lie in its gap, and the barriers only say where the free sheet's edges would lie"]}, "run_times": ["starting structure from the learned potential PET-MAD, 2 runs (39 to 45 atoms): 28 to 29 s each on 16 vCPUs (AMD EPYC, Intel Xeon).", "r²SCAN+rVV10 relaxation in our DFT code, 2 runs (39 to 45 atoms): 77 to 119 s each on 16 vCPUs (AMD EPYC).", "r²SCAN+rVV10 single point in our DFT code, 2 runs (39 to 45 atoms): 93 to 160 s each on 16 vCPUs (AMD EPYC).", "r²SCAN+rVV10 single points on the whole and its two parts in our DFT code, 2 runs (39 to 45 atoms): 109 to 124 s each on 16 vCPUs (AMD EPYC, Intel Xeon)."]}